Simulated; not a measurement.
{"formula": "Er3CuSiS7", "space_group": "P6_3", "property": "surface energy and band edges", "of": {"face": "(1 0 -1 1)", "terminations": ["S, with half a plane of S at 0.79 Å and Er at 1.21 Å beneath it as cut", "S, with half a plane of S at 0.30 Å, Cu at 0.85 Å and Er at 1.21 Å beneath it as cut"]}, "method": {"name": "r²SCAN on a slab", "program": "our DFT code"}, "notes": ["The cut isn't flat, but goes round some atoms.", "The cut breaks 17.1 Er–S (2.72 to 3.17 Å) bonds per nm², besides 1.0 Cu–Cu (2.85 Å) and 1.0 Er–Cu (3.08 Å) contacts, for the two new faces together.", "The slab's two sides differ, so its energy and stress are their means, and any pair of numbers is in the order of the terminations.", "The slab is bare and stoichiometric. A learned potential (PET-OMat) chose its cut.", "The remaining notes are on the crystal's structure and ground state.", "Er is calculated as trivalent, with its 4f electrons held in the core, so their moment and levels are left out. Its PAW file is pslibrary's, regenerated with an added f projector that was set by agreement with VASP.", "r²SCAN puts Cu's and Ag's filled d levels too high, so such a compound's gap is typically 0.6 to 1.1 eV too narrow, and can close."], "caution": "Some of these results are doubtful; see the notes after them.", "values": {"mean_surface_energy_J_per_m2": null, "ionisation_energy_eV": null, "electron_affinity_eV": null}, "structure": {"cell": {"a": 9.769, "c": 5.693}, "sites": [["Er", "6c", 0.1323, 0.358, 0], ["Cu", "2a", 0, 0, 0.4436], ["Si", "2b", "1/3", "2/3", 0.5891], ["S", "2b", "1/3", "2/3", 0.2196], ["S", "6c", 0.0982, 0.259, 0.4634], ["S", "6c", 0.1048, 0.581, 0.7393]], "relaxed_in": "r²SCAN", "starting_structure": "a calculated one from the Materials Project", "slab": {"atoms": 120, "thickness_A": 23.6, "surface_cell": {"a": 9.77, "b": 11.31, "gamma": 64.4}}}, "ground_state": {"method": "r²SCAN", "program": "our DFT code", "energy_above_hull_meV_per_atom": 0, "magnetic_order_without_4f_moments": "none"}, "notes_on_the_results": {"notes": ["As cut, the slab has an electric field inside, from a polar cut or from charge that passes between its sides, and it wasn't relaxed. Another termination of this face needn't have one. Such a field tilts a slab's levels, and makes its energy depend on its thickness. So its figures are unreliable, and none is given as a value."], "on_the_method": {"known_error": "None applies, since it gives no value."}}, "run_times": {"this_property": ["The learned potential PET-OMat, first guess at the structure, which DFT may not use (24 atoms): 11 s on 4 vCPUs (AMD EPYC).", "The learned potential PET-OMat, screening and relaxations of candidate slabs, 5 runs (at most 128 atoms): from 64 s (1 face) to 8.3 min (13 faces) on 16 vCPUs (AMD EPYC), summing to 15 min.", "Our DFT code, r²SCAN relaxation in a fixed cell, 6 runs (cell with vacuum): from 26 s (48 atoms, 6 k-points, 5 steps) to 79 s (120 atoms, 3 k-points, 6 steps) on 16 vCPUs, summing to 5.9 min.", "Our DFT code, r²SCAN single point, 23 runs: from 12 s (48 atoms, 6 k-points, cell with vacuum) to 15 min (120 atoms, 30 k-points, cell with vacuum) on 16 vCPUs (AMD EPYC), summing to 63 min.", "Our DFT code, r²SCAN single point, 5 runs (24 atoms): from 20 s to 38 s (both of those: 36 k-points) on 4 vCPUs (Intel Xeon), summing to 2.4 min.", "Our DFT code, r²SCAN single point with band energies, 3 runs (bands at 18 k-points, cell with vacuum): from 96 s (72 atoms, 12 k-points) to 5.6 min (120 atoms, 8 k-points) on 16 vCPUs (AMD EPYC), summing to 13 min.", "Our DFT code, r²SCAN single point with band energies (24 atoms, 36 k-points, bands at 1 k-point): 22 s on 4 vCPUs (Intel Xeon).", "Our DFT code, HSE06 single point with band energies (24 atoms, 36 k-points, bands at 4 k-points): 4.3 min on 16 vCPUs (Intel Xeon).", "Our DFT code, HSE06 single point, 3 runs (cell with vacuum): from 24 min (48 atoms, 6 k-points) to 37 min (72 atoms, 3 k-points) on 16 vCPUs (AMD EPYC), summing to 95 min.", "Together these used 52 vCPU-hours.", "These runs were for 9 cuts of its faces together."]}}